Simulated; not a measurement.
{"formula": "CuAgAu2", "space_group": "P4/mmm", "property": "electron–phonon coupling and superconductivity", "method": {"name": "Harmonic phonons and their coupling to the electrons by linear response in r²SCAN, without spin–orbit coupling, and then the isotropic Eliashberg equations, with an assumed μ* of 0.13, the conventional value (arXiv:cond-mat/9604124), which we take at the phonons' root mean square energy", "program": "dft", "known_error": "In our tests on 39 superconductors it gave 0.3 to 5.5 times the measured transition temperature, and typically 1.3 times, on 20 its λ was typically 1.5 times the value inferred from experiment, and a few metals that hardly superconduct, or don't, got transitions of up to 12 K."}, "notes": ["The mesh of phonons stands for a supercell 12 Å wide. The electrons' smearing of 0.4 eV, with which the phonons were calculated, can hide a weak charge-density wave. For the sums over the Fermi surface, the phonons and their coupling were interpolated onto a much denser mesh.", "Spin–orbit coupling is left out, which may matter with Au.", "A transition temperature of zero means that none was found down to 0.1 K."], "caution": "Some of these results are doubtful; see the notes after them.", "values": {"electron_phonon_coupling_lambda": 0.19, "lambda_by_the_element_that_moves": {"Cu": 0.04, "Ag": 0.04, "Au": 0.12}, "three_lowest_branches_share_of_lambda_percent": 43, "most_strongly_coupled_share_of_the_zone_that_gives_half_of_lambda_percent": 42, "superconducting_temperature_K": 0.0, "superconducting_temperature_at_other_mu_star_K": {"0.10": 0, "0.16": 0}, "superconducting_temperature_anisotropic_K": 0.0, "sommerfeld_coefficient_with_phonon_enhancement_mJ_per_K2_per_mol_of_formula_units": 3.0, "states_of_both_spins_at_fermi_level_per_eV_per_atom": 0.27, "plasma_energy_eV": 8.5, "root_mean_square_fermi_speed_1e6_m_per_s": 1.28, "coupling_weighted_logarithmic_mean_phonon_energy_meV": 9.7, "coupling_weighted_root_mean_square_phonon_energy_meV": 12, "lambda_times_mean_square_phonon_energy_meV2": 29, "phonon_energy_below_which_half_of_lambda_lies_meV": 9.9, "highest_phonon_energy_meV": 24}, "structure": {"cell": {"a": 2.892, "c": 7.627}, "sites": [["Cu", "1a", 0, 0, 0], ["Ag", "1b", 0, 0, 0.5], ["Au", "2h", 0.5, 0.5, 0.2261]], "relaxed_in": "r²SCAN", "starting_structure": "a calculated one from the Alexandria database"}, "ground_state": {"method": "r²SCAN", "program": "dft", "energy_above_hull_meV_per_atom": 0, "magnetic_order": "none"}, "notes_on_the_results": {"notes": ["With an eighth of the points on the mesh for the Fermi surface, λ comes out within 1%. The full mesh's density of states is within 3% of the converged one. The phonons' own mesh wasn't refined. At q = (0, 0, 0.5), q = (0.5, 0, 0), q = (0.5, 0, 0.5) and q = (0.5, 0.5, 0) in the reciprocal axes of the cell that is given, where a distortion would double the primitive cell, the phonons are merely interpolated, so an instability there could be missed."]}, "run_times": {"this_property": ["r²SCAN single point (4 atoms, 128 k-points): 5 s on 4 vCPUs (Intel Xeon).", "r²SCAN relaxation (4 atoms, 588 k-points, 5 steps): 11 s on 4 vCPUs (Intel Xeon).", "r²SCAN relaxation (4 atoms, 3,072 k-points, 5 steps): 13 s on 16 vCPUs (Intel Xeon).", "r²SCAN DFPT electron–phonon coupling with its ground state, Boltzmann resistivity and Eliashberg equations (4 atoms, 486 k-points, 18-point q-mesh, 18,000-point fine k- and q-mesh): 68 min on 16 vCPUs (Intel Xeon).", "Together these used 18 vCPU-hours."]}}